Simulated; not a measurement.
{"formula": "Ca3WO6", "space_group": "R-3", "property": "effective masses", "method": {"name": "r²SCAN without spin–orbit coupling or phonons, as the bare bands' conductivity masses, averaged over each edge's carriers at 300 K", "program": "The DFT code and BoltzTraP2 26.3.1", "known_error": "We have no test on bands as narrow as its holes', whose masses depend strongly on the functional, and whose real carriers often hop as small polarons, while in our tests the electrons' masses of 12 semiconductors were 8% off HSE06's."}, "notes": ["A carrier's mass is the harmonic mean over directions.", "The distance to the next band is the least at one k-point, among the states within 0.1 eV of the edge.", "Spin–orbit coupling on its heavy atoms can change the masses markedly.", "Coordinates of k are in the reciprocal axes of the conventional cell.", "The remaining notes are on the crystal's structure and ground state.", "In a wide-gap oxide of Ti, V, Nb, Ta, Mo or W, the gap in r²SCAN is typically 0 to 15% below the measured edge of absorption, by our tests."], "values": {"electron_mass_mₑ": 2.2, "electron_masses_by_direction_mₑ": {"in the ab plane": 2.1, "along c": 2.4}, "electron_density_of_states_mass_mₑ": 4.2, "effective_density_of_conduction_states_at_300_K_per_cm3": 2.2e+20, "conduction_bottom_at": "zone-boundary point k = (0.5, 0.5, 0)", "distance_to_the_next_conduction_band_eV": 0.13, "hole_mass_mₑ": 5.3, "hole_masses_by_direction_mₑ": {"in the ab plane": 4.8, "along c": 6.7}, "hole_density_of_states_mass_mₑ": 14, "effective_density_of_valence_states_at_300_K_per_cm3": 1.4e+21, "valence_top_at": "zone-boundary point k = (0.5, 0.5, 0)", "distance_to_the_next_valence_band_eV": 0.01}, "structure": {"cell": {"a": 9.358, "c": 10.968}, "sites": [["Ca", "18f", 0.0415, 0.2697, 0.2057], ["W", "3a", 0, 0, 0], ["W", "3b", 0, 0, 0.5], ["O", "18f", 0.0261, 0.1773, 0.896], ["O", "18f", 0.0275, 0.1852, 0.4039]], "relaxed_in": "r²SCAN", "starting_structure": "a calculated one from the Alexandria database"}, "ground_state": {"method": "r²SCAN", "program": "dft", "energy_above_hull_meV_per_atom": 0, "magnetic_order": "none"}, "run_times": {"this_property": ["r²SCAN single point with band energies, 5 runs (20 atoms, 54 k-points): from 9 s (bands at 35 k-points) to 24 s (bands at 261 k-points) on 16 vCPUs (AMD EPYC), summing to 85 s.", "r²SCAN single point with band energies (20 atoms, 54 k-points, bands at 1 k-point): 11 s on 4 vCPUs (AMD EPYC).", "BoltzTraP2, band interpolation and Boltzmann transport (20 atoms, 12 bands, 531 irreducible k-points): 8 s on 4 vCPUs (AMD EPYC).", "Together these used 24 vCPU-minutes."]}}